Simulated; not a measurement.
{"formula": "Mg3Pt2Hg", "space_group": "P4/mmm", "property": "orbital make-up of the electronic states", "method": {"name": "r²SCAN, with Löwdin's projections of the states", "program": "our DFT code", "known_error": "In our tests on 61 crystals, our DFT code and VASP agreed within 0.05 eV on a centre and 1 point on a share nine times in ten, but another choice of orbitals often changes a share by 10 to 60% of itself, and typically moves a centre by 0.1 eV, or by 0.3 for an early metal's d and 0.7 for a metal's p."}, "notes": ["Our DFT code projects the states on free atoms' orbitals, made orthogonal by Löwdin's method, and our own script averages over energy, so counts and shares are approximate.", "A shell's centre is the mean energy of the middle 80% of its filled states, over all its element's atoms, and its marks are the means around their 10% and 90% points. Its count includes its share of the bonds, so a formally empty shell has one too.", "Energies are from the Fermi level, and states are counted down to −12 eV, or −17 for Hg 5d. A shell may have gaps between its marks, so its centre is a mean and needn't be a level. Weight in a distant band can pull a mark far out, and the centre too.", "Densities of states are of both spins, and are converged to about 5%, except beside narrow peaks and in dips. Those at the Fermi level are averaged over about 0.1 eV, so beside a steep edge they take in its tail.", "These states are calculated without spin–orbit coupling, which would split Hg 5d and Pt 5d."], "caution": "Some of these results are doubtful; see the notes after them.", "values": {"filled_shells": {"Pt 5d": {"electrons_per_atom": 9.4, "centre_eV": -3.51, "lower_mark_eV": -5.0, "upper_mark_eV": -2.2}, "Hg 5d": {"electrons_per_atom": 9.9, "centre_eV": -8.03, "lower_mark_eV": -8.7, "upper_mark_eV": -7.3}}, "states_at_the_fermi_level_per_eV_per_atom": 0.26, "mean_states_per_eV_per_atom_in_ranges_from_the_fermi_level": {"−1.5 to 0 eV": 0.27, "−0.3 to 0 eV": 0.25, "0 to 0.3 eV": 0.32, "0 to 1.5 eV": 0.3}, "shares_at_the_fermi_level_percent": {"Pt 5d": 19, "Hg 5d": 1, "the rest": 80}, "states_at_the_fermi_level_per_eV_per_atom_of_its_element": {"Pt 5d": 0.15, "Hg 5d": 0.011}}, "structure": {"cell": {"a": 3.057, "c": 10.99}, "sites": [["Mg", "1a", 0, 0, 0], ["Mg", "2g", 0, 0, 0.3024], ["Pt", "2h", 0.5, 0.5, 0.1546], ["Hg", "1d", 0.5, 0.5, 0.5]], "relaxed_in": "r²SCAN", "starting_structure": "a calculated one, made by putting other elements into a structure from the Materials Project or the Crystallography Open Database and relaxing it with the learned potential PET-OMat"}, "ground_state": {"method": "r²SCAN", "program": "our DFT code", "energy_above_hull_meV_per_atom": 4, "magnetic_order": "none"}, "notes_on_the_results": {"notes": ["Within 1.5 eV of the Fermi level the density of states, per eV and atom and averaged over about 0.1 eV, is highest (0.34) at +0.30 eV. Within 1.5 eV of the Fermi level it is lowest (0.25) at −0.55 eV.", "The rest of the states lies in shells that aren't named, such as most elements' outer s, or in no orbital, as between the atoms. At the Fermi level it is so large that the named shells are a poor description. Most metals' empty p shells aren't projected on, so their neighbours' counts and shares take in part of that weight."]}, "run_times": {"this_property": ["Our DFT code, r²SCAN single point with density of states (6 atoms, 576 k-points, 2,646-point k-mesh for the density of states): 36 s on 4 vCPUs (Intel Xeon)."]}}